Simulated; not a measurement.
{"formula": "HfTiGe", "space_group": "P-62m", "property": "orbital make-up of the electronic states", "method": {"name": "r²SCAN, with Löwdin's projections of the states", "program": "our DFT code", "known_error": "In our tests on 61 crystals, our DFT code and VASP agreed within 0.05 eV on a centre and 1 point on a share nine times in ten, but another choice of orbitals often changes a share by 10 to 60% of itself, and typically moves a centre by 0.1 eV, or by 0.3 for an early metal's d and 0.7 for a metal's p."}, "notes": ["Our DFT code projects the states on free atoms' orbitals, made orthogonal by Löwdin's method, and our own script averages over energy, so counts and shares are approximate.", "A shell's centre is the mean energy of the middle 80% of its filled states, over all its element's atoms, and its marks are the means around their 10% and 90% points. Its count includes its share of the bonds, so a formally empty shell has one too.", "Energies are from the Fermi level, and states are counted down to −17 eV. A shell may have gaps between its marks, so its centre is a mean and needn't be a level. Weight in a distant band can pull a mark far out, and the centre too.", "Densities of states are of both spins, and are converged to about 5%, except beside narrow peaks and in dips. Those at the Fermi level are averaged over about 0.1 eV, so beside a steep edge they take in its tail.", "The rest of the states lies in shells that aren't named, such as most elements' outer s, or in no orbital, as between the atoms. Most metals' empty p shells aren't projected on, so their neighbours' counts and shares take in part of that weight.", "These states are calculated without spin–orbit coupling, which would split Hf 5d."], "values": {"filled_shells": {"Hf 5d": {"electrons_per_atom": 3.2, "centre_eV": -1.79, "lower_mark_eV": -6.0, "upper_mark_eV": -0.4}, "Ti 3d": {"electrons_per_atom": 2.9, "centre_eV": -1.37, "lower_mark_eV": -4.3, "upper_mark_eV": -0.3}, "Ge 4s": {"electrons_per_atom": 1.3, "centre_eV": -9.15, "lower_mark_eV": -10.0, "upper_mark_eV": -6.8}, "Ge 4p": {"electrons_per_atom": 3.2, "centre_eV": -3.02, "lower_mark_eV": -4.8, "upper_mark_eV": -1.5}}, "states_at_the_fermi_level_per_eV_per_atom": 0.45, "mean_states_per_eV_per_atom_in_ranges_from_the_fermi_level": {"−1.5 to 0 eV": 0.92, "−0.3 to 0 eV": 0.64, "0 to 0.3 eV": 0.37, "0 to 1.5 eV": 0.73}, "shares_at_the_fermi_level_percent": {"Ti 3d": 54, "Hf 5d": 36, "Ge 4p": 6, "the rest": 4}, "states_at_the_fermi_level_per_eV_per_atom_of_its_element": {"Hf 5d": 0.48, "Ti 3d": 0.72, "Ge 4s": 0.007, "Ge 4p": 0.076}}, "structure": {"cell": {"a": 7.051, "c": 3.69}, "sites": [["Hf", "3f", 0.4053, 0, 0], ["Ti", "3g", 0.75, 0, 0.5], ["Ge", "1a", 0, 0, 0], ["Ge", "2d", "1/3", "2/3", 0.5]], "relaxed_in": "r²SCAN", "starting_structure": "a calculated one from the Open Quantum Materials Database"}, "ground_state": {"method": "r²SCAN", "program": "our DFT code", "energy_above_hull_meV_per_atom": 0, "magnetic_order": "none"}, "notes_on_the_results": {"notes": ["Within 1.5 eV of the Fermi level the density of states, per eV and atom and averaged over about 0.1 eV, is highest (1.84) at +0.90 eV. It stays above half of that from +0.78 to +1.18 eV. Within 1.5 eV of the Fermi level it is lowest (0.18) at −1.40 eV."]}, "run_times": {"this_property": ["Our DFT code, r²SCAN single point with density of states (9 atoms, 360 k-points, 2,178-point k-mesh for the density of states): 27 s on 16 vCPUs (AMD EPYC)."]}}